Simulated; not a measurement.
{"formula": "PbGaBrCl2", "space_group": "P2_1/m", "property": "orbital make-up of the electronic states", "method": {"name": "r²SCAN+rVV10, with Löwdin's projections of the states", "program": "our DFT code", "known_error": "In our tests on 61 crystals, our DFT code and VASP agreed within 0.05 eV on a centre and 1 point on a share nine times in ten, but another choice of orbitals often changes a share by 10 to 60% of itself, and typically moves a centre by 0.1 eV, or by 0.3 for an early metal's d and 0.7 for a metal's p."}, "notes": ["Our DFT code projects the states on free atoms' orbitals, made orthogonal by Löwdin's method, and our own script averages over energy, so counts and shares are approximate.", "A shell's centre is the mean energy of the middle 80% of its filled states, over all its element's atoms, and its marks are the means around their 10% and 90% points. Its count includes its share of the bonds, so a formally empty shell has one too.", "Energies are from the valence-band top, and states are counted down to −17 eV. A shell may have gaps between its marks, so its centre is a mean and needn't be a level. Weight in a distant band can pull a mark far out, and the centre too.", "The shares of the highest filled and the lowest empty state are means over any states that are degenerate with them. Those within 0.3 eV can differ, since a flatter band nearby can outweigh that state.", "The rest of the states lies in shells that aren't named, such as most elements' outer s, or in no orbital, as between the atoms.", "These states are calculated without spin–orbit coupling, which would split Br 4p and Pb 6p.", "The remaining notes are on the crystal's structure and ground state.", "Without spin–orbit coupling, the gap in r²SCAN+rVV10 of a halide of Tl or Pb is typically about 10% too narrow.", "With spin–orbit coupling a gap in r²SCAN+rVV10 is usually too narrow, so it needn't be nearer the real one than the gap without."], "values": {"filled_shells": {"Pb 6s": {"electrons_per_atom": 2.0, "centre_eV": -6.44, "lower_mark_eV": -7.8, "upper_mark_eV": -0.9}, "Pb 6p": {"electrons_per_atom": 1.3, "centre_eV": null, "lower_mark_eV": null, "upper_mark_eV": -2.0}, "Ga 4s": {"electrons_per_atom": 1.9, "centre_eV": -2.61, "lower_mark_eV": -4.9, "upper_mark_eV": -0.2}, "Ga 4p": {"electrons_per_atom": 0.8, "centre_eV": null, "lower_mark_eV": null, "upper_mark_eV": -0.5}, "Br 4p": {"electrons_per_atom": 5.4, "centre_eV": -1.73, "lower_mark_eV": -3.5, "upper_mark_eV": -0.7}, "Cl 3p": {"electrons_per_atom": 5.4, "centre_eV": -2.44, "lower_mark_eV": -4.3, "upper_mark_eV": -1.0}}, "shares_within_0.3_eV_of_the_valence_band_top_percent": {"Ga 4s": 43, "Cl 3p": 39, "Br 4p": 9, "Ga 4p": 8, "the rest": 1}, "shares_within_0.3_eV_of_the_conduction_band_bottom_percent": {"Pb 6p": 44, "Ga 4p": 36, "Cl 3p": 4, "Br 4p": 2, "Ga 4s": 2, "the rest": 12}, "shares_of_the_highest_filled_state_percent": {"Ga 4s": 43, "Cl 3p": 42, "Br 4p": 10, "Ga 4p": 4, "the rest": 1}, "shares_of_the_lowest_empty_state_percent": {"Ga 4p": 44, "Pb 6p": 39, "Ga 4s": 4, "Br 4p": 2, "Cl 3p": 1, "the rest": 10}}, "structure": {"cell": {"a": 7.829, "b": 4.385, "c": 9.743, "beta": 104}, "sites": [["Pb", "2e", 0.2556, 0.25, 0.0553], ["Ga", "2e", 0.7359, 0.25, 0.497], ["Br", "2e", 0.6724, 0.25, 0.1394], ["Cl", "2e", 0.3851, 0.25, 0.3787], ["Cl", "2e", 0.9292, 0.25, 0.8414]], "relaxed_in": "r²SCAN+rVV10", "starting_structure": "a calculated one from the Alexandria database"}, "ground_state": {"method": "r²SCAN+rVV10", "program": "our DFT code", "energy_above_hull_meV_per_atom": 133, "magnetic_order": "none"}, "notes_on_the_results": {"notes": ["Part of Pb 6p lies far down, among the s bands, which pull its lower mark down to −14.5 eV, and can pull its centre too, which comes out at −4.42 eV, so neither is given as a value.", "Part of Ga 4p lies far down, among the s bands, which pull its lower mark down to −14.9 eV, and can pull its centre too, which comes out at −4.12 eV, so neither is given as a value."]}, "run_times": {"this_property": ["Our DFT code, r²SCAN+rVV10 single point with density of states (10 atoms, 72 k-points, 624-point k-mesh for the density of states): 54 s on 16 vCPUs (Intel Xeon)."]}}